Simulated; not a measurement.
{"formula": "La2Pa2Te7", "space_group": "Imm2", "property": "relaxed structure and formation energy", "method": {"name": "r²SCAN+rVV10", "program": "dft", "known_error": "On compounds of Pa to Cm in our tests, with or without rVV10, it missed over 50 measured formation enthalpies by 0.07 to 0.08 eV per atom and 147 volumes by 2.2% on average. Its competing phases and elements may have used any of our builds. Put on one zero, their energies agreed within 0.13 meV per atom in nine of ten, but about one magnetic run in fifty ended in another state."}, "notes": ["A learned potential took the relaxation's first steps, and DFT finished it. No distortion of lower symmetry was looked for, except any that an order of spins or orbitals brings, so the crystal may be unstable against one.", "The values with spin–orbit coupling rest on a further run, with no atom moved and the spins started along c. All the others leave it out. With Pa to Cm we haven't tested the coupling's effect on the formation energy against measurement, and it can differ much between functionals and between programs.", "The hull is built from a list of measured and predicted phases of these elements, in the same method. Most of those were relaxed by a learned potential and then loosely by DFT, which in a few left the potential's cell as it was.", "In our tests the cohesive energies of Th to Cm missed by up to 1 eV per atom.", "A label such as Pa1 counts that element's sites, in the structure's order.", "Our list of phases has no other structure of this formula, so none was compared.", "Few compounds of Pa have been made, so a missing competing phase is likelier than usual.", "A partly filled 5f shell has several states in r²SCAN, and a calculation can end in one that is up to 0.1 eV per atom above the lowest, with another gap and another ranking of the magnetic orders. In our tests, r²SCAN's volumes for metals with moments on uranium, plutonium or americium ran from 6% too small to 15% too large.", "Protactinium has no stable isotope, so this crystal is radioactive.", "r²SCAN+rVV10 can give a metal moments that are too large, or that the real one lacks, and can choose the wrong order."], "caution": "Some of these results are doubtful; see the notes after them.", "structure": {"cell": {"a": 4.394, "b": 16.192, "c": 9.886}, "sites": [["La", "4d", 0, 0.2365, 0], ["Pa", "2a", 0, 0, 0.2375], ["Pa", "2b", 0, 0.5, 0.1903], ["Te", "2a", 0, 0, 0.9246], ["Te", "4d", 0, 0.1054, 0.5129], ["Te", "4d", 0, 0.3217, 0.2939], ["Te", "4d", 0, 0.3659, 0.6966]], "relaxed_in": "r²SCAN+rVV10", "before_relaxation": {"source": "a calculated one from the Alexandria database", "space_group": "Imm2", "cell": {"a": 4.39, "b": 16.258, "c": 9.864}, "sites": [["La", "4d", 0, 0.2371, 0], ["Pa", "2a", 0, 0, 0.2359], ["Pa", "2b", 0, 0.5, 0.1825], ["Te", "2a", 0, 0, 0.9195], ["Te", "4d", 0, 0.1053, 0.5105], ["Te", "4d", 0, 0.3234, 0.2931], ["Te", "4d", 0, 0.3664, 0.6941]]}}, "values": {"formation_energy_eV_per_atom": -1.411, "energy_above_hull_meV_per_atom": 30, "cohesive_energy_eV_per_atom": 5.02, "band_gap_eV": 0.0, "states_at_fermi_level_per_eV_per_atom": 0.11, "unenhanced_sommerfeld_coefficient_mJ_per_K2_per_mol_of_atoms": 0.26, "density_g_per_cm3": 7.71, "volume_Å3_per_atom": 31.97, "magnetic_order": "ferromagnetic", "kind_of_order_is_decided_in_this_method": false, "net_moment_μB_per_formula_unit": 1.94, "formation_energy_with_spin_orbit_eV_per_atom": -1.41, "band_gap_with_spin_orbit_eV": 0.0, "states_at_fermi_level_with_spin_orbit_per_eV_per_atom": 0.24, "dimensions_of_bonding": 3, "is_polar": true, "nearest_neighbours_Å": {"Pa–Te": 3.06, "La–Te": 3.14}, "neighbours": {"La": "9 Te at 3.14 to 3.90 Å", "Pa1": "7 Te (1 at 3.09, 4 at 3.12 and 2 at 3.21 Å)", "Pa2": "8 Te (2 at 3.06, 2 at 3.19 and 4 at 3.29 Å)", "Te1": "3 Pa (1 at 3.09 and 2 at 3.19 Å) and 2 La at 3.90 Å", "Te2": "3 Pa (1 at 3.21 and 2 at 3.29 Å), 2 La at 3.38 Å and 1 Te at 3.41 Å", "Te3": "1 Pa at 3.06 Å and 3 La (2 at 3.14 and 1 at 3.22 Å)", "Te4": "2 Pa at 3.12 Å and 3 La (2 at 3.37 and 1 at 3.66 Å)"}, "lowest_mixture_of_other_formulas": [{"formula": "La2PaTe5", "space_group": "Pnma", "share_of_atoms": 0.727, "formation_energy_eV_per_atom": -1.59, "structure_is_from": "Alexandria"}, {"formula": "PaTe2", "space_group": "Immm", "share_of_atoms": 0.273, "formation_energy_eV_per_atom": -1.044, "structure_is_by_analogy": true}], "energy_above_that_mixture_meV_per_atom": 30}, "notes_on_the_results": {"notes": ["The states at the Fermi level are averaged over about 0.1 eV. Its bands overlap so little that this average may be what gives it most of them, so they and the Sommerfeld coefficient are only rough.", "Through its 9 Te, La shares faces with 2 La and 2 Pa, edges with 4 La and 4 Pa, and corners with 1 La and 4 Pa. Through its 7 Te, Pa1 shares faces with 2 La, edges with 4 La and 4 Pa, and corners with 4 La and 2 Pa. Through its 8 Te, Pa2 shares faces with 2 La and 2 Pa, edges with 4 La and 2 Pa, and corners with 4 La and 2 Pa.", "The formation energy is relative to double hcp La, tetragonal Pa and trigonal Te.", "The moments on protactinium are the spins alone, without the orbital moment, which opposes the spin and is usually as large or larger. The real moments on protactinium, and their order, may be quite different, and in many such metals they vanish.", "The magnetic order is undecided, since the lowest states are too close to rank with confidence.", "It has no gap, as the valence and conduction bands overlap, by at least 0.19 eV. DFT can miss strong correlation in the 5f bands of protactinium, so the real states at the Fermi level may be quite different.", "With spin–orbit coupling it has no gap, as the valence and conduction bands, of both spins together, touch. Without it there is none, as they overlap by at least 0.07 eV.", "Its bands, in r²SCAN+rVV10, touch or overlap only slightly, and that functional can close a real gap."]}, "run_times": {"relaxation_and_ground_state": ["The learned potential PET-MAD, first guess at the structure, which DFT may not use (11 atoms): 9 s on 4 vCPUs (Intel Xeon).", "r²SCAN+rVV10 single point, 2 runs (11 atoms): 46 s (45 k-points, spin-polarised) and 50 s (135 k-points, light settings) on 4 vCPUs (Intel Xeon).", "r²SCAN+rVV10 single point, 20 runs (spin-polarised): from 15 s (11 atoms, 135 k-points, light settings) to 9.1 min (44 atoms, 96 k-points) on 16 vCPUs, summing to 36 min.", "r²SCAN+rVV10 relaxation, 2 runs (spin-polarised): 2.2 min (11 atoms, 135 k-points, 6 steps) and 7.7 min (44 atoms, 30 k-points, 5 steps) on 16 vCPUs (Intel Xeon).", "r²SCAN+rVV10 single point with band energies, 4 runs (11 atoms, 384 k-points, spin-polarised): from 84 s (bands at 30 k-points) to 2.3 min (bands at 148 k-points) on 16 vCPUs (Intel Xeon), summing to 7.9 min.", "r²SCAN+rVV10 single point with density of states (11 atoms, 81 k-points, 648-point k-mesh for the density of states, spin-polarised): 39 s on 16 vCPUs (Intel Xeon).", "r²SCAN+rVV10+SOC single point with density of states (11 atoms, 81 k-points, 648-point k-mesh for the density of states): 3.9 min on 16 vCPUs (Intel Xeon).", "r²SCAN+rVV10+SOC single point with band energies (11 atoms, 81 k-points, bands at 14 k-points): 77 s on 16 vCPUs (Intel Xeon).", "Together these used 16 vCPU-hours."]}}